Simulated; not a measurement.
{"compound": "Zr(C5Me5)(CH6B)3", "formula": "C13H33B3Zr", "g_per_mol": 313.1, "ligands_with_charges_guessed_from_their_bond_lengths": {"C5Me5": "Cc1c(C)c(C)[c-](C)c1C, bound by 5 C", "CH6B": "[BH3-]C, bound by 1 B and 3 H"}, "crystal": "The start is a measured structure (at 150 K, Liu et al., 2008, doi:10.1039/b719863a; COD 7003810). As it's used here, it's in P4_3 and is made of molecules, with 4 C13H33B3Zr in a primitive cell.", "method": "Plane-wave PAW DFT in VASP 6.6.1, at 520 eV, without spin–orbit coupling. rev-vdW-DF2 relaxed the crystal, with its cell and in its starting symmetry unless a mode at Γ proved clearly unstable, and the free molecule. r²SCAN-D4, r²SCAN+rVV10 and, in all but the dearest crystals, PBE0-D4 are single points on those structures. The compound is taken to stay this crystal and to evaporate whole: melting, other crystal forms, the loss of a ligand and decomposition weren't calculated, so a value doesn't show that it can be sublimed. Each molecule is in a cube that keeps it over 9 Å from its images, with a dipole correction. The crystal's k-mesh is 2×2×1 for its energies, in a primitive cell of 7.8×7.8×28.2 Å, and repeats over at least 10.5 Å for its relaxation. PBE0's exact exchange is cut off at 7 Å in both phases. No larger or smaller molecule was tried in the vapour. Its vibrations weren't calculated, so it has no vapour pressure, and the crystal's stability is untested.", "known_errors": ["In a check against measurements, rev-vdW-DF2 met our marks for enthalpies and temperatures, but missed our mark for changes between like compounds. They're mostly halides, carbonyls, cyclopentadienyls and β-diketonates, with no amide or alkoxide. Some vibrations, single points and gases' shapes were redone after its first scores.", "On 69 measured crystals the enthalpy's mean error was 13% in rev-vdW-DF2, 13% in r²SCAN-D4, 19% in r²SCAN+rVV10 and 11% in PBE0-D4, with biases of +8%, +3%, +17% and +3%. Part of that is the measurements', as two of one compound differ by 13% on average, in the 39 that have several. In rev-vdW-DF2 the change between 92 like pairs was off by 14 kJ/mol (81% of its mean size), with the right sign in 40 of the 53 changes of 10 kJ/mol or more.", "On 29, the kelvins at which a measured pressure is reached were off by 8%, 12%, 8% and 12%, in that order of methods, and the pressures by a mean 1.0, 1.6, 1.0 and 1.7 powers of ten. For the 16 metal-organics, hypothetical packings included, log10 of the calculated pressure over the measured one averaged +1.2, +1.9, +0.1 and +2.4, and 9 M(acac)3's entropies of sublimation were 12 to 20% too high, which r²SCAN+rVV10's high enthalpies offset.", "Hypothetical packings were off by 24% in 25 enthalpies and 15% in 6 temperatures, in rev-vdW-DF2. The worst temperature, ZrBr4's, was off by -44%.", "A second DFT program, our DFT code, repeated 44 early crystals' static energies on the same structures. It differed by a mean 1.5% in r²SCAN+rVV10, but was always lower in rev-vdW-DF2: by 4 to 7% for compounds with carbon, and by up to 18% for halides.", "In small crystals, 680 eV (six tested) or finer grids (five) moved the static energies by 0.6% at most. Another 3 Å on the least vacuum and the mesh's least repeat (eleven) moved them by up to 0.3%, or 2% in SbI3. A larger cell for the vibrations moved six crystals' entropies by up to 1.6%, and their lowest optical modes by up to 7%, but in 39 whose first cell had forces of over 0.04 eV/Å it moved the entropy by up to 6%, and in 17 of those a low mode by 10 to 58%. ", "For a random 30 early molecules of over 35 atoms, a longer search of the gas's shapes, from another seed, gained at most 0.6 kJ/mol (0.3% of the static energy). "], "spin": {"net_unpaired_electrons": "0", "about": "No other spin of the crystal's own molecule was calculated."}, "sublimation": [{"change": "Zr(C5Me5)(CH6B)3, crystal → Zr(C5Me5)(CH6B)3, gas", "static_energy_kJ_per_mol": {"rev-vdW-DF2": 118.3, "r²SCAN-D4": 96.2, "r²SCAN+rVV10": 113.2, "PBE0-D4": 94.7, "range": "23.6 kJ/mol, 22% of their mean size"}, "enthalpy_at_298_K_kJ_per_mol_guessed_as_2RT_less": {"rev-vdW-DF2": 113.4, "r²SCAN-D4": 91.2, "r²SCAN+rVV10": 108.2, "PBE0-D4": 89.7, "range": "23.7 kJ/mol, 24% of their mean size"}}], "parts_of_the_first_static_energy_kJ_per_mol": {"parting_the_rigid_molecules_in_rev-vdW-DF2": 121.0, "their_relaxing_in_the_gas_in_rev-vdW-DF2": -2.7, "the_D4_term_of_r²SCAN-D4": 65.9, "the_D4_term_of_PBE0-D4": 105.4}, "in_rev-vdW-DF2": {"mean_bonds_Å": {"measured": {"Zr–C": 2.503, "Zr–B": 2.376}, "relaxed_crystal": {"Zr–C": 2.522, "Zr–B": 2.375}, "gas": {"Zr–C": 2.536, "Zr–B": 2.366}}, "crystal": {"density_g_per_cm3": 1.212, "short_contacts_between_molecules_Å": {"B···H": 2.78, "H···H": 2.14, "C···H": 2.86}, "space_group": "P4_3", "hall_symbol": "P 4cw", "cell_Å_and_degrees": [7.806, 7.806, 28.151, 90.0, 90.0, 90.0], "fractional_sites": "Zr 0.8139 0.4144 0.2219; C 0.4638 0.5639 0.1515; C 0.4534 0.6509 0.2630; C 0.8391 0.6511 0.1138; C 0.8215 0.7988 0.2914; C 0.0559 0.7945 0.1998; C 0.4001 0.1272 0.2359; C 0.0903 0.2125 0.1187; C 0.0894 0.3947 0.3402; C 0.6120 0.6201 0.1815; C 0.6072 0.6603 0.2312; C 0.7794 0.6595 0.1642; C 0.7716 0.7251 0.2443; C 0.8786 0.7226 0.2031; B 0.5811 0.2203 0.2320; B 0.9838 0.2855 0.1623; B 0.9793 0.3893 0.2926; H 0.4041 0.6767 0.1344; H 0.3647 0.4980 0.1724; H 0.5043 0.4759 0.1230; H 0.3873 0.7757 0.2639; H 0.4889 0.6190 0.2998; H 0.3606 0.5541 0.2509; H 0.8306 0.7788 0.0971; H 0.7611 0.5630 0.0922; H 0.9734 0.6090 0.1113; H 0.8177 0.9400 0.2896; H 0.9521 0.7617 0.3019; H 0.7335 0.7584 0.3198; H 0.0515 0.9277 0.1867; H 0.1372 0.7208 0.1753; H 0.1192 0.7970 0.2347; H 0.3790 0.0727 0.2716; H 0.3907 0.0207 0.2102; H 0.2916 0.2143 0.2288; H 0.2169 0.1649 0.1301; H 0.1128 0.3095 0.0909; H 0.0227 0.1044 0.1017; H 0.0308 0.3190 0.3691; H 0.1069 0.5259 0.3539; H 0.2183 0.3404 0.3342; H 0.5960 0.3449 0.2605; H 0.6021 0.2916 0.1921; H 0.7110 0.1321 0.2382; H 0.8346 0.3329 0.1511; H 0.0457 0.4190 0.1812; H 0.9622 0.1846 0.1959; H 0.0400 0.4825 0.2598; H 0.8286 0.4473 0.2969; H 0.9612 0.2453 0.2743"}, "gas": {"Zr(C5Me5)(CH6B)3": {"search": "The learned potential OrbMol-v2 relaxed 32 shaken starts, with any groups turned, and no other isomer tried. DFT relaxed the shape that it has in the crystal's start, and the potential's lowest. They ended within 0.3 kJ/mol. One ring was then turned halfway to its next atom and it was relaxed again, which gained under 0.3 kJ/mol, if anything.", "ligand_atoms_at_bonding_distance": "Zr has 3 B and 5 C and 9 H", "dipole_D": 4.39, "structure_Å": "Zr 0.656 -0.029 -0.117; C -2.004 -2.309 -0.931; C -1.394 -1.880 2.155; C -2.089 0.536 -2.339; C -1.190 1.257 2.690; C -1.621 2.755 -0.098; C 1.585 -3.350 -2.046; C 1.842 3.038 -2.303; C 2.703 0.049 3.259; C -1.686 -1.001 -0.277; C -1.416 -0.805 1.111; C -1.728 0.280 -0.907; C -1.320 0.605 1.347; C -1.513 1.274 0.101; B 1.313 -1.988 -1.272; B 1.476 1.762 -1.427; B 1.982 0.005 1.842; H -3.088 -2.509 -0.871; H -1.485 -3.148 -0.445; H -1.725 -2.315 -1.994; H -2.420 -2.119 2.485; H -0.823 -1.574 3.043; H -0.947 -2.811 1.775; H -3.186 0.542 -2.465; H -1.687 -0.240 -3.007; H -1.710 1.506 -2.688; H -2.186 1.385 3.150; H -0.727 2.251 2.621; H -0.582 0.655 3.379; H -2.673 3.077 0.001; H -1.274 3.060 -1.096; H -1.033 3.314 0.643; H 2.281 -3.997 -1.487; H 2.042 -3.166 -3.032; H 0.665 -3.933 -2.217; H 2.603 3.662 -1.806; H 0.970 3.684 -2.499; H 2.256 2.747 -3.282; H 3.296 -0.863 3.435; H 1.991 0.140 4.095; H 3.398 0.902 3.330; H 0.764 -2.143 -0.142; H 0.498 -1.219 -1.861; H 2.309 -1.283 -1.047; H 0.585 1.029 -1.944; H 0.968 2.045 -0.304; H 2.411 0.990 -1.163; H 1.264 1.019 1.606; H 1.153 -0.941 1.722; H 2.722 -0.092 0.851"}}}, "run_times": ["r²SCAN single point on a molecule, to choose its spin, in VASP (50 atoms): 49 s on 16 vCPUs (AMD EPYC).", "rev-vdW-DF2 relaxation of a crystal and its cell in VASP (200 atoms): 3,486 s on 16 vCPUs (AMD EPYC).", "single points on a crystal, up to r²SCAN+rVV10, in VASP (200 atoms): 454 s on 16 vCPUs (AMD EPYC).", "single points on a crystal, up to PBE0, in VASP (200 atoms): 3,232 s on 16 vCPUs (AMD EPYC).", "rev-vdW-DF2 single point on a molecule in its crystal's shape, in VASP (50 atoms): 113 s on 16 vCPUs (AMD EPYC).", "a search of a molecule's shapes, with the learned potential OrbMol-v2 (50 atoms): 158 s on 8 vCPUs (Intel Xeon).", "rev-vdW-DF2 relaxation of a molecule in VASP, 3 runs (50 atoms): 1,076 to 1,407 s each on 16 vCPUs (AMD EPYC).", "single points on a molecule, up to r²SCAN+rVV10, in VASP (50 atoms): 443 s on 16 vCPUs (AMD EPYC).", "single points on a molecule, up to PBE0, in VASP (50 atoms): 366 s on 16 vCPUs (AMD EPYC)."]}